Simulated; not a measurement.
{"material": "amorphous SiO₂/largely crystalline HfO₂ with an oxide layer of 50% Cs and 50% Nb", "family": "dipole layers between amorphous silica and largely crystalline hafnia", "design": {"dopant": "Cs", "codopant": "Nb", "share": 50}, "added_cations_1e14_per_cm2": {"Cs": 3.63, "Nb": 3.63}, "method": "Learned potentials made this structure. NEP89 quenched the two films, and PET-MAD relaxed them, and then, with every mass set to 25 u, melted the middle of the stack at 5000 K, held it at 3200 K for 4.5 ps, cooled it to 1400 K in 9 ps and then to 100 K, and relaxed it. r²SCAN at 500 eV (PAW, Γ point, dipole correction) then relaxed it for up to 12 steps, towards 0.12 eV/Å. Atoms tagged 0 stayed where the potentials put them, and those tagged 2 moved as one body. The undoped stacks' and crystalline oxides' values were calculated beforehand in the DFT code, with the same PAW files. A threshold shift is the vacuum step of a blank, which is the same stack with a layer of HfO₂, less this stack's.", "check_against_measurements": "This method missed its check: for six elements, differences between mean shifts were 0.32 V off, where 0.25 was allowed and predicting no change gives 0.44. That supports a large change's direction, and not its size. The other quantities are unchecked. No measured shift was compared for Cs. No measured shift was compared for Nb.", "limits": "There is no silicon channel, gate metal or fixed charge, and the layer was put at the interface by hand. The potentials have no explicit long-range electrostatics. PET-MAD's energies favour large dipoles more than r²SCAN's do, so it probably exaggerates differences between layers. The slab's free faces can set its gap. The melt's height is fixed by an assumed volume for each oxide, which the added thickness mostly repeats.", "note": "This is one small glass. Its step scatters from glass to glass by 0.6 to 1.2 V, depending on the layer, so only the mean of many is a prediction. A state's shares are as the DFT code divides it among the atoms, and another division would give other shares.", "zero_of_the_shifts": "The blank only adds HfO₂ to HfO₂, which should shift nothing, yet its vacuum step lies 0.26 ± 0.05 V from that of the stack with no layer, for an unknown cause. So the zero of these shifts is unsure by about that much, and those from the blank were mostly more negative than the measured ones.", "threshold_shift_of_all_cells_V": {"mean": -1.12, "standard_error": 0.103, "cells": 126, "mean_from_the_stack_with_no_layer": -0.86}, "r2SCAN": {"vacuum_step_hafnia_less_silica_eV": 1.391, "slab_gap_eV": 2.877, "highest_filled_state_shares": {"O": 0.95, "Si": 0.0, "Hf": 0.05, "Cs": 0.0, "Nb": 0.0}, "lowest_empty_state_shares": {"O": 0.71, "Si": 0.28, "Hf": 0.0, "Cs": 0.01, "Nb": 0.0}, "threshold_shift_V": -2.445, "largest_force_left_eV_per_angstrom": 0.088, "dopants": {"Cs": {"effective_coordination_number": 6.27, "oxygen_bond_angstrom": 3.122, "share_of_its_oxygens_on_Si": 0.14, "share_of_its_oxygens_on_Hf": 0.67}, "Nb": {"effective_coordination_number": 4.66, "oxygen_bond_angstrom": 1.935, "share_of_its_oxygens_on_Si": 0.0, "share_of_its_oxygens_on_Hf": 0.78}}, "Si_O_Si_bridges": 48, "oxygens_on_one_Si": 0, "O_O_bonds": 0}, "structure_from_the_learned_potentials": {"cell_angstrom": [10.5, 10.5, 30.0], "elements": "O Si O O O Si Si Si Si O O Si O O Si O O Si O O O Si O O O O O Si Si Si O O O O O Si O Si O Si O O O Si Si O O O Si Si O O Si O Si O O O O O O Si O O Si O O O O O O Si Hf O O Hf O Hf O Hf O O Hf O Hf O O O O O Hf Hf Hf O O Hf O O O Hf O Hf O Hf O O O O Hf Hf Hf Hf O Hf O O O Hf O O O O O Hf O Hf O O O O Hf O O O O Hf O O O O O Hf O O O O O O Cs Cs O O Cs O Nb Cs Nb O Nb O Nb O O O", "tags": "00010110100001111010110111100011010001011100000110011110100001100101011122221121112222111111222122112222111122111222211221212211111221112122221111111111111111111111", "positions_angstrom": [[9.705, 2.914, 5.185], [5.353, 4.503, 6.595], [2.316, 9.972, 5.709], [6.128, 3.703, 10.503], [0.91, 6.389, 7.525], [9.224, 6.266, 11.709], [5.24, 10.424, 11.598], [0.956, 6.766, 5.926], [1.622, 7.042, 11.55], [6.154, 0.969, 7.791], [7.594, 1.298, 5.623], [10.492, 2.656, 8.335], [0.578, 3.699, 7.239], [7.66, 8.624, 10.203], [4.908, 2.656, 10.75], [1.526, 7.242, 9.944], [2.173, 10.068, 10.1], [9.18, 1.547, 5.961], [5.294, 10.09, 10.004], [6.654, 5.392, 6.216], [1.08, 3.682, 11.591], [2.263, 9.907, 11.717], [1.204, 1.643, 8.713], [0.989, 0.229, 12.338], [6.325, 9.447, 12.312], [5.574, 1.532, 11.736], [0.18, 6.716, 12.214], [7.882, 5.614, 7.222], [3.874, 9.891, 6.246], [2.011, 6.292, 8.711], [8.132, 7.302, 12.398], [6.426, 6.273, 9.879], [5.508, 2.968, 6.078], [2.61, 5.798, 11.851], [10.183, 0.298, 5.612], [0.75, 9.684, 6.175], [4.953, 0.424, 5.543], [7.747, 7.182, 9.485], [9.308, 1.839, 7.56], [2.413, 4.412, 11.024], [10.143, 0.097, 10.071], [3.664, 3.462, 11.37], [0.666, 5.363, 5.103], [6.073, 1.426, 6.225], [3.725, 6.947, 6.408], [9.153, 5.271, 6.377], [5.13, 4.514, 8.216], [2.244, 4.829, 9.446], [10.017, 3.42, 11.269], [10.303, 4.247, 5.918], [4.221, 5.457, 5.951], [9.881, 3.35, 9.665], [0.981, 0.087, 9.126], [8.907, 9.9, 12.228], [6.316, 4.751, 9.295], [3.804, 10.355, 7.81], [9.555, 1.988, 11.912], [2.442, 7.147, 5.472], [4.506, 8.368, 6.171], [0.769, 9.697, 7.808], [0.193, 8.203, 5.709], [7.756, 8.824, 11.833], [0.952, 0.87, 19.179], [7.91, 7.113, 7.872], [4.909, 0.551, 8.76], [2.144, 8.382, 12.238], [7.689, 4.542, 8.443], [4.36, 1.93, 9.423], [3.37, 6.848, 8.005], [3.738, 10.338, 12.178], [9.076, 6.471, 10.114], [10.011, 0.431, 11.653], [0.916, 6.553, 24.459], [0.907, 2.551, 22.891], [0.916, 5.076, 23.075], [4.414, 1.299, 24.471], [9.676, 3.713, 21.115], [2.692, 10.173, 19.456], [2.665, 5.403, 24.891], [0.954, 2.263, 20.73], [6.276, 4.565, 17.539], [9.704, 8.929, 21.199], [6.163, 3.962, 23.365], [6.166, 0.151, 24.897], [0.912, 1.296, 24.471], [7.912, 10.33, 23.077], [6.206, 1.134, 20.955], [2.695, 3.673, 21.192], [2.599, 6.401, 20.889], [9.627, 9.921, 17.392], [6.122, 5.01, 19.626], [4.409, 2.287, 20.74], [7.914, 6.552, 24.461], [4.41, 7.8, 22.883], [0.914, 10.331, 23.069], [7.607, 2.922, 17.584], [2.662, 2.593, 24.845], [7.909, 2.553, 22.885], [2.698, 1.147, 20.954], [9.786, 10.128, 19.446], [6.166, 7.842, 24.839], [7.913, 1.301, 24.469], [4.415, 10.327, 23.082], [2.664, 3.961, 23.369], [2.951, 4.862, 17.392], [6.041, 3.707, 21.267], [4.77, 4.534, 15.213], [7.736, 3.601, 19.489], [6.163, 9.214, 23.367], [9.663, 9.217, 23.355], [6.131, 10.136, 19.53], [2.668, 4.92, 19.434], [4.452, 0.902, 19.132], [4.414, 6.547, 24.466], [2.657, 7.845, 24.836], [9.656, 2.597, 24.847], [7.909, 7.802, 22.876], [0.891, 7.507, 20.758], [4.47, 8.893, 19.32], [9.665, 5.408, 24.889], [4.413, 5.076, 23.076], [4.662, 10.465, 15.096], [9.664, 7.848, 24.826], [4.397, 7.537, 20.776], [4.41, 2.549, 22.886], [2.662, 9.213, 23.361], [4.4, 3.615, 19.212], [5.826, 2.19, 16.913], [7.89, 1.152, 18.843], [9.294, 4.226, 17.684], [7.955, 7.543, 20.759], [9.665, 0.153, 24.887], [6.164, 5.401, 24.889], [9.633, 1.126, 20.907], [6.184, 10.057, 17.391], [7.923, 2.19, 20.843], [2.659, 0.151, 24.89], [6.2, 6.473, 21.047], [7.913, 5.08, 23.074], [0.916, 7.802, 22.872], [6.161, 2.594, 24.84], [9.662, 3.964, 23.37], [9.679, 6.383, 20.995], [2.664, 8.93, 21.204], [0.94, 8.841, 19.244], [0.947, 3.631, 19.274], [8.332, 1.68, 16.089], [4.448, 6.143, 19.254], [6.906, 3.084, 13.86], [0.723, 2.279, 16.425], [7.988, 6.069, 19.254], [9.104, 4.631, 11.942], [5.616, 7.385, 16.017], [2.967, 10.084, 17.381], [4.438, 0.597, 16.709], [1.119, 7.696, 16.485], [7.995, 10.368, 16.604], [7.94, 9.322, 15.202], [4.459, 3.838, 16.803], [3.433, 2.237, 16.408], [9.706, 4.918, 19.429], [0.741, 6.076, 19.09], [6.168, 8.953, 21.244], [7.919, 9.008, 19.33]]}, "structure_after_r2SCAN": {"cell_angstrom": [10.5, 10.5, 30.0], "elements": "O Si O O O Si Si Si Si O O Si O O Si O O Si O O O Si O O O O O Si Si Si O O O O O Si O Si O Si O O O Si Si O O O Si Si O O Si O Si O O O O O O Si O O Si O O O O O O Si Hf O O Hf O Hf O Hf O O Hf O Hf O O O O O Hf Hf Hf O O Hf O O O Hf O Hf O Hf O O O O Hf Hf Hf Hf O Hf O O O Hf O O O O O Hf O Hf O O O O Hf O O O O Hf O O O O O Hf O O O O O O Cs Cs O O Cs O Nb Cs Nb O Nb O Nb O O O", "tags": "00010110100001111010110111100011010001011100000110011110100001100101011122221121112222111111222122112222111122111222211221212211111221112122221111111111111111111111", "positions_angstrom": [[9.705, 2.914, 5.185], [5.353, 4.503, 6.595], [2.316, 9.972, 5.709], [6.139, 3.7, 10.495], [0.91, 6.389, 7.525], [9.218, 6.267, 11.713], [5.248, 10.434, 11.609], [0.956, 6.766, 5.926], [1.626, 7.043, 11.543], [6.154, 0.969, 7.791], [7.594, 1.298, 5.623], [10.492, 2.656, 8.335], [0.578, 3.699, 7.239], [7.646, 8.63, 10.185], [4.928, 2.654, 10.766], [1.526, 7.245, 9.932], [2.196, 10.083, 10.092], [9.18, 1.547, 5.961], [5.279, 10.091, 10.007], [6.654, 5.392, 6.216], [1.09, 3.666, 11.562], [2.278, 9.913, 11.713], [1.204, 1.643, 8.713], [0.998, 0.216, 12.325], [6.32, 9.435, 12.305], [5.594, 1.532, 11.738], [0.179, 6.734, 12.185], [7.882, 5.614, 7.222], [3.874, 9.891, 6.246], [2.011, 6.292, 8.711], [8.13, 7.311, 12.386], [6.416, 6.276, 9.862], [5.508, 2.968, 6.078], [2.61, 5.794, 11.836], [10.183, 0.298, 5.612], [0.75, 9.684, 6.175], [4.953, 0.424, 5.543], [7.742, 7.183, 9.487], [9.308, 1.839, 7.56], [2.42, 4.407, 11.016], [10.153, 0.082, 10.074], [3.673, 3.464, 11.358], [0.666, 5.363, 5.103], [6.073, 1.426, 6.225], [3.725, 6.947, 6.408], [9.153, 5.271, 6.377], [5.13, 4.514, 8.216], [2.249, 4.828, 9.431], [10.021, 3.418, 11.264], [10.303, 4.247, 5.918], [4.221, 5.457, 5.951], [9.882, 3.359, 9.651], [0.985, 0.086, 9.136], [8.894, 9.898, 12.204], [6.316, 4.75, 9.301], [3.804, 10.355, 7.81], [9.571, 1.981, 11.885], [2.442, 7.147, 5.472], [4.506, 8.368, 6.171], [0.769, 9.697, 7.808], [0.193, 8.203, 5.709], [7.75, 8.823, 11.816], [2.007, 1.592, 19.406], [7.91, 7.113, 7.872], [4.909, 0.551, 8.76], [2.181, 8.381, 12.201], [7.689, 4.542, 8.443], [4.378, 1.931, 9.427], [3.37, 6.848, 8.005], [3.744, 10.357, 12.201], [9.064, 6.47, 10.113], [10.016, 0.421, 11.665], [1.976, 7.246, 24.681], [1.967, 3.243, 23.113], [1.975, 5.769, 23.297], [5.474, 1.992, 24.693], [10.733, 4.417, 21.338], [3.738, 10.883, 19.698], [3.725, 6.095, 25.113], [2.013, 2.97, 20.964], [7.337, 5.316, 17.766], [10.76, 9.625, 21.406], [7.223, 4.655, 23.587], [7.226, 0.843, 25.12], [1.972, 1.988, 24.693], [8.972, 11.022, 23.299], [7.27, 1.838, 21.153], [3.758, 4.371, 21.399], [3.66, 7.101, 21.111], [10.669, 10.651, 17.598], [7.187, 5.733, 19.874], [5.47, 3.0, 20.96], [8.974, 7.244, 24.684], [5.47, 8.492, 23.106], [1.974, 11.024, 23.292], [8.696, 3.721, 17.799], [3.722, 3.285, 25.067], [8.969, 3.245, 23.107], [3.761, 1.848, 21.178], [10.84, 10.85, 19.672], [7.226, 8.535, 25.061], [8.973, 1.993, 24.691], [5.475, 11.02, 23.304], [3.724, 4.653, 23.591], [4.031, 5.573, 17.602], [7.108, 4.399, 21.482], [5.887, 5.202, 15.412], [8.811, 4.342, 19.716], [7.223, 9.906, 23.589], [10.723, 9.909, 23.577], [7.175, 10.839, 19.756], [3.728, 5.632, 19.661], [5.5, 1.618, 19.333], [5.474, 7.239, 24.688], [3.717, 8.538, 25.058], [10.716, 3.289, 25.069], [8.969, 8.494, 23.098], [1.956, 8.218, 20.982], [5.52, 9.603, 19.535], [10.725, 6.1, 25.111], [5.473, 5.768, 23.298], [5.736, 11.193, 15.334], [10.724, 8.54, 25.048], [5.453, 8.243, 21.004], [5.47, 3.241, 23.108], [3.722, 9.906, 23.583], [5.466, 4.328, 19.427], [6.894, 2.912, 17.171], [8.992, 1.903, 19.023], [10.364, 5.004, 17.909], [9.003, 8.267, 20.985], [10.725, 0.845, 25.109], [7.224, 6.093, 25.112], [10.684, 1.834, 21.132], [7.241, 10.781, 17.622], [8.98, 2.906, 21.06], [3.719, 0.843, 25.112], [7.256, 7.174, 21.29], [8.973, 5.772, 23.296], [1.976, 8.494, 23.095], [7.221, 3.286, 25.062], [10.722, 4.657, 23.592], [10.738, 7.077, 21.215], [3.717, 9.627, 21.417], [1.998, 9.562, 19.462], [1.998, 4.352, 19.508], [9.396, 2.483, 16.293], [5.514, 6.862, 19.479], [7.239, 2.87, 14.069], [1.799, 3.018, 16.759], [9.038, 6.811, 19.489], [9.126, 4.633, 11.926], [6.627, 8.104, 16.397], [4.004, 10.813, 17.603], [5.482, 1.316, 16.972], [2.075, 8.431, 16.768], [9.046, 11.185, 16.849], [8.947, 10.244, 15.372], [5.547, 4.558, 17.025], [4.524, 2.953, 16.567], [10.767, 5.644, 19.694], [1.811, 6.798, 19.318], [7.222, 9.65, 21.456], [8.971, 9.744, 19.554]]}, "run_times": ["melt and quench of 2 cells with the learned potential PET-MAD, 64 runs (164 atoms): 2,175 to 7,073 s each on 4 vCPUs (AMD EPYC, Intel Xeon).", "r²SCAN relaxation, 127 runs (164 atoms): 113 to 1,420 s each on 16 vCPUs (AMD EPYC, Intel Xeon).", "HSE06 single point, 4 runs (164 atoms): 481 to 994 s each on 16 vCPUs (AMD EPYC, Intel Xeon)."]}